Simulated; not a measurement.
{"formula": "Sr(PF6)2", "space_group": "P-4m2", "property": "Bader charges", "method": {"name": "r²SCAN+rVV10, with Bader's analysis of the density", "program": "our DFT code", "known_error": "In our tests on over 100 crystals, our DFT code's and VASP's mean charges of an element differed by 0.01 e in the median, and by about 0.3 e at most, in perchlorates, where our DFT code's match a calculation with all the electrons."}, "notes": ["A Bader charge is not an oxidation state: in a salt it's usually smaller, and in an alloy it also counts how the atoms share the space.", "Our own script averages the atoms' charges, and gives any maximum of the density on a bond between two like atoms of a non-metal or metalloid to those atoms.", "The remaining notes are on the crystal's structure and ground state.", "The gap of a halide in r²SCAN+rVV10 is typically 25 to 35% too narrow, by our tests."], "values": {"mean_charges_e": {"Sr": 1.77, "P": 3.99, "F": -0.81}, "mean_basin_volumes_Å3": {"Sr": 15.8, "P": 2.2, "F": 14.3}}, "structure": {"cell": {"a": 5.287, "c": 7.304}, "sites": [["Sr", "1a", 0, 0, 0], ["P", "2g", 0, 0.5, 0.2646], ["F", "2g", 0, 0.5, 0.0315], ["F", "2g", 0, 0.5, 0.4773], ["F", "8l", 0.2143, 0.2824, 0.2514]], "relaxed_in": "r²SCAN+rVV10", "starting_structure": "a calculated one, made by putting other elements into a structure from the Materials Project or the Crystallography Open Database and relaxing it with the learned potential PET-OMat"}, "ground_state": {"method": "r²SCAN+rVV10", "program": "our DFT code", "energy_above_hull_meV_per_atom": 3, "magnetic_order": "none"}, "notes_on_the_results": {"notes": ["The basins leave out 6% of the cell, where the density is under 0.001 electrons per bohr³."]}, "run_times": {"this_property": ["Our DFT code, r²SCAN+rVV10 single point with Bader charges (15 atoms, 245 k-points): 23 s on 4 vCPUs (AMD EPYC)."]}}